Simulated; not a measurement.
{"series": "Core levels of the products of the adsorption of the compounds MF6 on bare Ta(110)", "what_changes": "the central atom M", "about": "These values are gathered from the members' own records, and the series may have further members that aren't given here. A pair of members is compared in the methods that have both. The methods disagree on it if two put it in opposite orders, each by more than any stated margin, and it's otherwise too close to tell if one is within that margin. Signs are counted likewise. A percentage is null where the mean size is within the margin. Agreement between methods doesn't show that they're right.", "quantities": [{"quantity": "shift of the named atom's line from the free molecule's, in eV", "methods_and_checks": ["Plane-wave PAW DFT in VASP 6.6.1, as the difference of total energies with and without a core hole, corrected on a surface for the hole's periodic images. Each functional takes the same structure, which r²SCAN+rVV10 in our DFT code relaxed, mostly from a learned potential's proposal. Each element's binding energies are tied to one measured line, so the functionals' agreement on their size shows little, and it's their changes between members that test them. The runs have a frozen core, and on our test molecules r²SCAN's 2p shifts of Al, Si, P and S were on average 6 to 7% larger than all-electron PySCF's, by up to 0.6 eV, and some metals' were off by as large a share or more. A small shift whose initial- and final-state parts nearly cancel can be off by a larger one. A member with unlike atoms of an element gives the sort that its note names. Unless the quantity names an element, that atom can be of another element from one member to the next, as the one that binds comes first. Outside metals each face has its own zero, its vacuum level, so a change of binding energy between faces includes that of their potentials, and spectra wouldn't show it as it stands. Members can differ in their site and coverage, and their own records have the known errors."], "members": [{"member": "SF6", "note": "2p3/2 of S in FS, bonded to F, and to 4 Ta of the surface; counted from free SF6's S bonded to 6 F; its sort is unchecked against measurements", "r²SCAN": -12.02, "RPBE": -11.7, "PBEsol": -11.42}, {"member": "MoF6", "note": "3d5/2 of Mo in F4Mo, bonded to 4 F, and to 2 Ta of the surface; counted from free MoF6's Mo bonded to 6 F; its sort is unchecked against measurements", "r²SCAN": -10.57, "RPBE": -10.06, "PBEsol": -9.8}, {"member": "WF6", "note": "4f7/2 of W in F4W, bonded to 4 F, and to Ta of the surface; counted from free WF6's W bonded to 6 F; its sort is unchecked against measurements", "r²SCAN": -8.61, "RPBE": -8.19, "PBEsol": -7.96}], "agreement": {"margin": 0.1, "all methods": {"on_each_member's_sign": {"agree": 3, "disagree": 0}, "on_each_pair's_order": {"agree": 3, "disagree": 0}}, "RPBE against r²SCAN": {"on_each_member's_sign": {"agree": 3, "disagree": 0}, "on_each_pair's_order": {"agree": 3, "disagree": 0}, "mean_difference": 0.417, "mean_absolute_difference_as_percent_of_the_mean_size": 4.0, "mean_absolute_difference_in_changes_between_members_as_percent_of_their_mean_size": 5.6}, "PBEsol against r²SCAN": {"on_each_member's_sign": {"agree": 3, "disagree": 0}, "on_each_pair's_order": {"agree": 3, "disagree": 0}, "mean_difference": 0.673, "mean_absolute_difference_as_percent_of_the_mean_size": 6.5, "mean_absolute_difference_in_changes_between_members_as_percent_of_their_mean_size": 5.0}}}, {"quantity": "F 1s binding energy from the Fermi level, in eV", "methods_and_checks": ["Plane-wave PAW DFT in VASP 6.6.1, as the difference of total energies with and without a core hole, corrected on a surface for the hole's periodic images. Each functional takes the same structure, which r²SCAN+rVV10 in our DFT code relaxed, mostly from a learned potential's proposal. Each element's binding energies are tied to one measured line, so the functionals' agreement on their size shows little, and it's their changes between members that test them. The runs have a frozen core, and on our test molecules r²SCAN's 2p shifts of Al, Si, P and S were on average 6 to 7% larger than all-electron PySCF's, by up to 0.6 eV, and some metals' were off by as large a share or more. A small shift whose initial- and final-state parts nearly cancel can be off by a larger one. A member with unlike atoms of an element gives the sort that its note names. Unless the quantity names an element, that atom can be of another element from one member to the next, as the one that binds comes first. Outside metals each face has its own zero, its vacuum level, so a change of binding energy between faces includes that of their potentials, and spectra wouldn't show it as it stands. Members can differ in their site and coverage, and their own records have the known errors."], "members": [{"member": "SF6", "note": "1s of F, bonded to 3 Ta of the surface; its sort is unchecked against measurements", "r²SCAN": 685.49, "RPBE": 685.44, "PBEsol": 685.56}, {"member": "MoF6", "note": "1s of F, bonded to 3 Ta of the surface; its sort is unchecked against measurements", "r²SCAN": 685.29, "RPBE": 685.24, "PBEsol": 685.36}, {"member": "WF6", "note": "1s of F, bonded to 3 Ta of the surface; its sort is unchecked against measurements", "r²SCAN": 685.41, "RPBE": 685.35, "PBEsol": 685.48}], "agreement": {"margin": 0.1, "all methods": {"on_each_member's_sign": {"agree": 3, "disagree": 0}, "on_each_pair's_order": {"agree": 2, "disagree": 0, "too_close_to_tell": 1}}, "RPBE against r²SCAN": {"on_each_member's_sign": {"agree": 3, "disagree": 0}, "on_each_pair's_order": {"agree": 2, "disagree": 0, "too_close_to_tell": 1}, "mean_difference": -0.0533, "mean_absolute_difference_as_percent_of_the_mean_size": 0.0, "mean_absolute_difference_in_changes_between_members_as_percent_of_their_mean_size": 5.0}, "PBEsol against r²SCAN": {"on_each_member's_sign": {"agree": 3, "disagree": 0}, "on_each_pair's_order": {"agree": 2, "disagree": 0, "too_close_to_tell": 1}, "mean_difference": 0.07, "mean_absolute_difference_as_percent_of_the_mean_size": 0.0, "mean_absolute_difference_in_changes_between_members_as_percent_of_their_mean_size": 0.0}}}, {"quantity": "shift from the substrate's own line, of a surface atom that the species has changed, in eV", "methods_and_checks": ["Plane-wave PAW DFT in VASP 6.6.1, as the difference of total energies with and without a core hole, corrected on a surface for the hole's periodic images. Each functional takes the same structure, which r²SCAN+rVV10 in our DFT code relaxed, mostly from a learned potential's proposal. Each element's binding energies are tied to one measured line, so the functionals' agreement on their size shows little, and it's their changes between members that test them. The runs have a frozen core, and on our test molecules r²SCAN's 2p shifts of Al, Si, P and S were on average 6 to 7% larger than all-electron PySCF's, by up to 0.6 eV, and some metals' were off by as large a share or more. A small shift whose initial- and final-state parts nearly cancel can be off by a larger one. A member with unlike atoms of an element gives the sort that its note names. Unless the quantity names an element, that atom can be of another element from one member to the next, as the one that binds comes first. Outside metals each face has its own zero, its vacuum level, so a change of binding energy between faces includes that of their potentials, and spectra wouldn't show it as it stands. Members can differ in their site and coverage, and their own records have the known errors."], "members": [{"member": "SF6", "note": "4f7/2 of surface Ta bonded to 10 Ta, and to 2 F of the species; its sort is unchecked against measurements", "r²SCAN": 0.81, "RPBE": 0.77, "PBEsol": 0.78}, {"member": "MoF6", "note": "4f7/2 of surface Ta bonded to 10 Ta, and to 2 F of the species; its sort is unchecked against measurements", "r²SCAN": 1.22, "RPBE": 1.15, "PBEsol": 1.15}, {"member": "WF6", "note": "4f7/2 of surface Ta bonded to 10 Ta, and to F of the species; its sort is unchecked against measurements", "r²SCAN": 0.63, "RPBE": 0.6, "PBEsol": 0.61}], "agreement": {"margin": 0.1, "all methods": {"on_each_member's_sign": {"agree": 3, "disagree": 0}, "on_each_pair's_order": {"agree": 3, "disagree": 0}}, "RPBE against r²SCAN": {"on_each_member's_sign": {"agree": 3, "disagree": 0}, "on_each_pair's_order": {"agree": 3, "disagree": 0}, "mean_difference": -0.0467, "mean_absolute_difference_as_percent_of_the_mean_size": 5.3, "mean_absolute_difference_in_changes_between_members_as_percent_of_their_mean_size": 6.8}, "PBEsol against r²SCAN": {"on_each_member's_sign": {"agree": 3, "disagree": 0}, "on_each_pair's_order": {"agree": 3, "disagree": 0}, "mean_difference": -0.04, "mean_absolute_difference_as_percent_of_the_mean_size": 4.5, "mean_absolute_difference_in_changes_between_members_as_percent_of_their_mean_size": 8.5}}}]}